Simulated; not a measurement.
{"material": "amorphous SiO₂/largely crystalline HfO₂ with an oxide layer of 50% Ba and 50% Dy", "family": "dipole layers between amorphous silica and largely crystalline hafnia", "design": {"dopant": "Dy", "codopant": "Ba", "share": 50}, "added_cations_1e14_per_cm2": {"Ba": 3.63, "Dy": 3.63}, "method": "Learned potentials made this structure. NEP89 quenched the two films, and PET-MAD relaxed them, and then, with every mass set to 25 u, melted the middle of the stack at 5000 K, held it at 3200 K for 4.5 ps, cooled it to 1400 K in 9 ps and then to 100 K, and relaxed it. r²SCAN in our DFT code at 500 eV (PAW, Γ point, dipole correction) then relaxed it for up to 12 steps, towards 0.12 eV/Å. Atoms tagged 0 stayed where the potentials put them, and those tagged 2 moved as one body. The undoped stacks' and crystalline oxides' values were calculated beforehand in our DFT code, with the same PAW files. A threshold shift is the vacuum step of a blank, which is the same stack with a layer of HfO₂, less this stack's. The learned potential is poor for open 4f shells, so it melted Y in place of Dy, and only the DFT relaxation tells the two apart. There Dy is trivalent, with its 4f electrons held in the core, so their levels are left out of the gap.", "check_against_measurements": "This method missed its check: for six elements, differences between mean shifts were 0.32 V off, where 0.25 was allowed and predicting no change gives 0.44. That supports a large change's direction, and not its size. The other quantities are unchecked. No measured shift was compared for Ba. Measured with Dy alone, in other stacks: about −0.25 V from a 1 nm cap, of which an unknown share reached the interface (Van Elshocht et al., Journal of Vacuum Science and Technology B 27, 209, 2009).", "limits": "There is no silicon channel, gate metal or fixed charge, and the layer was put at the interface by hand. The potentials have no explicit long-range electrostatics. PET-MAD's energies favour large dipoles more than r²SCAN's do, so it probably exaggerates differences between layers. The slab's free faces can set its gap. The melt's height is fixed by an assumed volume for each oxide, which the added thickness mostly repeats.", "note": "This is one small glass. Its step scatters from glass to glass by 0.6 to 1.2 V, depending on the layer, so only the mean of many is a prediction. A state's shares are as our DFT code divides it among the atoms, and another division would give other shares.", "caution": "Some of these results are doubtful; see the notes after them.", "zero_of_the_shifts": "The blank only adds HfO₂ to HfO₂, which should shift nothing, yet its vacuum step lies 0.26 ± 0.05 V from that of the stack with no layer, for an unknown cause. So the zero of these shifts is unsure by about that much, and those from the blank were mostly more negative than the measured ones.", "threshold_shift_of_all_cells_V": {"mean": -0.98, "standard_error": 0.08, "cells": 128, "mean_from_the_stack_with_no_layer": -0.715}, "r2SCAN": {"vacuum_step_hafnia_less_silica_eV": -1.323, "slab_gap_eV": 3.743, "highest_filled_state_shares": {"O": 0.95, "Si": 0.04, "Hf": 0.0, "Dy": 0.0, "Ba": 0.01}, "lowest_empty_state_shares": {"O": 0.39, "Si": 0.0, "Hf": 0.61, "Dy": 0.0, "Ba": 0.0}, "threshold_shift_V": -0.042, "largest_force_left_eV_per_angstrom": 0.105, "dopants": {"Ba": {"effective_coordination_number": 5.35, "oxygen_bond_angstrom": 2.711, "share_of_its_oxygens_on_Si": 0.8, "share_of_its_oxygens_on_Hf": 0.25}, "Dy": {"effective_coordination_number": 4.96, "oxygen_bond_angstrom": 2.256, "share_of_its_oxygens_on_Si": 0.44, "share_of_its_oxygens_on_Hf": 0.61}}, "Si_O_Si_bridges": 40, "oxygens_on_one_Si": 16, "O_O_bonds": 0}, "structure_from_the_learned_potentials": {"cell_angstrom": [10.5, 10.5, 30.0], "elements": "O O O O O Si Si O Si Si Si Si O O O O O O Si O O O Si O Si Si O Si Si O O O O O O Si O O O O Si O O O O Si Si Si O O O Si Si Si O O O O O O O Si O O O Si O O Si Si O O Hf O O O Hf Hf O O O O Hf O O Hf O O Hf O Hf O O O Hf O O O O O Hf Hf O O O O O O O Hf O O O O O O O Hf Hf Hf Hf O O O O O Hf O O Hf Hf O O Hf Hf O O Hf Hf O Hf Hf O O Dy O O Ba O Ba O Dy O Dy O O O Dy O Ba O Ba", "tags": "000111011101001011000011101100111010001100010100101011000010011110001111122112112121112111222211122221122222211211121122211122222212112112111221111111111111111111", "positions_angstrom": [[0.65, 7.372, 8.904], [7.923, 1.244, 9.133], [8.606, 9.774, 6.12], [3.082, 3.937, 20.552], [3.132, 10.219, 10.819], [7.568, 7.032, 10.313], [7.054, 9.508, 6.562], [6.521, 8.033, 11.057], [8.176, 2.835, 9.518], [10.232, 3.41, 15.626], [3.577, 5.791, 7.495], [5.978, 8.378, 12.59], [9.646, 9.429, 8.427], [1.666, 3.479, 5.568], [9.033, 7.721, 10.441], [0.365, 2.667, 7.666], [4.322, 1.712, 12.016], [2.849, 6.531, 11.468], [6.63, 6.561, 7.298], [2.725, 1.775, 7.189], [2.504, 6.864, 6.895], [7.392, 6.573, 8.742], [0.164, 9.775, 16.444], [10.302, 0.337, 17.602], [6.277, 4.608, 11.036], [6.426, 0.661, 8.87], [5.608, 0.427, 10.186], [4.097, 3.276, 12.384], [10.016, 9.482, 6.859], [9.395, 3.806, 5.795], [9.356, 3.002, 10.553], [7.523, 5.644, 11.207], [7.174, 8.49, 13.654], [0.58, 0.2, 6.676], [3.184, 3.957, 11.159], [1.262, 1.297, 7.679], [8.175, 3.65, 8.108], [7.003, 2.709, 5.868], [6.745, 3.306, 10.234], [5.104, 5.477, 10.306], [0.353, 3.848, 6.519], [1.536, 0.612, 9.108], [5.041, 6.431, 7.586], [1.091, 1.128, 11.838], [3.737, 4.37, 6.749], [3.114, 7.36, 12.952], [5.783, 1.675, 6.178], [3.136, 2.977, 6.184], [1.721, 9.927, 16.001], [4.432, 2.27, 5.451], [4.818, 7.306, 13.037], [7.929, 3.869, 6.521], [3.483, 5.433, 10.456], [1.558, 0.133, 10.66], [6.676, 9.743, 8.135], [6.801, 7.912, 6.393], [5.627, 1.62, 7.812], [6.175, 0.134, 5.736], [2.525, 8.812, 13.063], [0.434, 5.36, 7.136], [0.163, 8.031, 6.442], [10.209, 8.474, 9.615], [0.503, 9.362, 10.716], [5.556, 4.076, 12.418], [1.285, 2.876, 15.813], [0.928, 6.899, 7.349], [2.892, 5.455, 8.926], [7.207, 5.324, 6.411], [4.544, 0.261, 11.34], [2.324, 3.465, 16.916], [3.394, 3.356, 13.783], [10.439, 8.171, 16.951], [10.34, 1.994, 18.738], [1.534, 0.034, 22.536], [10.278, 8.139, 24.546], [3.289, 7.855, 17.084], [6.751, 7.606, 19.041], [3.281, 1.451, 23.02], [1.436, 6.367, 18.728], [10.242, 1.163, 20.732], [6.783, 0.081, 24.491], [1.747, 1.108, 19.043], [10.279, 6.699, 23.023], [8.736, 6.378, 18.874], [10.092, 5.057, 15.673], [8.691, 5.124, 20.465], [5.03, 7.814, 22.733], [5.079, 8.873, 18.751], [1.533, 10.224, 20.465], [5.215, 3.427, 19.474], [5.031, 9.287, 24.121], [8.542, 5.286, 22.537], [3.281, 0.082, 24.493], [8.528, 7.812, 22.735], [3.386, 2.349, 19.291], [3.365, 9.15, 20.612], [6.639, 3.546, 16.798], [6.777, 8.14, 24.549], [5.03, 2.565, 22.729], [6.782, 5.33, 24.492], [5.031, 4.037, 24.12], [1.413, 5.046, 20.256], [1.619, 3.52, 18.43], [10.284, 5.33, 24.496], [3.281, 5.332, 24.494], [3.282, 8.142, 24.547], [8.542, 0.034, 22.537], [1.533, 5.284, 22.537], [10.283, 0.08, 24.494], [10.251, 7.877, 19.053], [10.259, 3.868, 20.143], [8.531, 2.563, 22.734], [6.781, 9.028, 20.633], [10.176, 9.173, 20.592], [3.206, 6.415, 20.843], [1.53, 7.812, 22.736], [4.973, 6.337, 18.92], [3.271, 7.663, 19.12], [3.279, 6.702, 23.022], [6.778, 6.701, 23.023], [1.531, 9.287, 24.122], [6.788, 6.205, 20.786], [7.732, 4.001, 19.16], [2.802, 4.94, 16.561], [5.036, 0.038, 22.536], [10.283, 2.89, 24.544], [8.531, 9.286, 24.122], [6.779, 2.891, 24.546], [1.534, 2.562, 22.733], [1.533, 4.036, 24.122], [8.416, 10.368, 20.349], [3.283, 2.89, 24.546], [2.619, 6.413, 14.175], [4.859, 5.122, 20.456], [6.78, 1.453, 23.021], [10.339, 6.433, 20.864], [5.713, 10.019, 15.955], [8.534, 4.036, 24.121], [5.128, 10.253, 20.446], [6.734, 1.113, 20.915], [6.65, 2.457, 18.438], [10.282, 1.449, 23.02], [5.032, 5.287, 22.535], [3.411, 1.167, 20.941], [7.475, 8.888, 15.818], [5.239, 9.844, 12.469], [8.311, 1.333, 18.887], [0.475, 3.858, 12.157], [3.5, 2.371, 17.138], [4.874, 5.155, 15.203], [9.51, 9.904, 15.256], [1.658, 6.776, 16.154], [7.024, 7.036, 16.962], [8.226, 5.033, 17.144], [9.526, 3.056, 17.082], [8.377, 8.926, 18.716], [9.764, 2.722, 14.238], [4.005, 10.012, 17.086], [4.98, 0.973, 18.746], [9.187, 0.45, 12.949], [1.571, 8.863, 18.967], [2.599, 0.685, 14.039]]}, "structure_after_r2SCAN": {"cell_angstrom": [10.5, 10.5, 30.0], "elements": "O O O O O Si Si O Si Si Si Si O O O O O O Si O O O Si O Si Si O Si Si O O O O O O Si O O O O Si O O O O Si Si Si O O O Si Si Si O O O O O O O Si O O O Si O O Si Si O O Hf O O O Hf Hf O O O O Hf O O Hf O O Hf O Hf O O O Hf O O O O O Hf Hf O O O O O O O Hf O O O O O O O Hf Hf Hf Hf O O O O O Hf O O Hf Hf O O Hf Hf O O Hf Hf O Hf Hf O O Dy O O Ba O Ba O Dy O Dy O O O Dy O Ba O Ba", "tags": "000111011101001011000011101100111010001100010100101011000010011110001111122112112121112111222211122221122222211211121122211122222212112112111221111111111111111111", "positions_angstrom": [[0.65, 7.372, 8.904], [7.923, 1.244, 9.133], [8.606, 9.774, 6.12], [2.749, 3.189, 20.14], [3.142, 10.152, 10.784], [7.525, 7.003, 10.316], [7.054, 9.508, 6.562], [6.387, 7.942, 10.995], [8.202, 2.83, 9.509], [9.971, 2.861, 15.28], [3.577, 5.791, 7.495], [5.865, 8.222, 12.552], [9.646, 9.429, 8.427], [1.666, 3.479, 5.568], [8.965, 7.773, 10.443], [0.365, 2.667, 7.666], [4.348, 1.63, 12.004], [2.827, 6.505, 11.325], [6.63, 6.561, 7.298], [2.725, 1.775, 7.189], [2.504, 6.864, 6.895], [7.392, 6.573, 8.742], [0.016, 9.218, 16.093], [9.971, -0.372, 17.31], [6.276, 4.562, 11.051], [6.426, 0.661, 8.87], [5.638, 0.371, 10.194], [4.077, 3.192, 12.347], [10.016, 9.482, 6.859], [9.395, 3.806, 5.795], [9.427, 3.006, 10.471], [7.509, 5.621, 11.218], [7.116, 8.199, 13.538], [0.58, 0.2, 6.676], [3.206, 3.886, 11.103], [1.262, 1.297, 7.679], [8.175, 3.65, 8.108], [7.003, 2.709, 5.868], [6.781, 3.272, 10.255], [5.12, 5.408, 10.277], [0.353, 3.848, 6.519], [1.536, 0.612, 9.108], [5.041, 6.431, 7.586], [1.115, 1.074, 11.812], [3.737, 4.37, 6.749], [2.978, 7.228, 12.833], [5.783, 1.675, 6.178], [3.136, 2.977, 6.184], [1.585, 9.441, 15.796], [4.432, 2.27, 5.451], [4.675, 7.189, 13.026], [7.929, 3.869, 6.521], [3.503, 5.363, 10.421], [1.574, 0.089, 10.638], [6.676, 9.743, 8.135], [6.801, 7.912, 6.393], [5.627, 1.62, 7.812], [6.175, 0.134, 5.736], [2.428, 8.685, 12.985], [0.434, 5.36, 7.136], [0.163, 8.031, 6.442], [10.185, 8.456, 9.606], [0.493, 9.336, 10.698], [5.523, 4.019, 12.414], [1.03, 2.336, 15.395], [0.928, 6.899, 7.349], [2.892, 5.455, 8.926], [7.207, 5.324, 6.411], [4.553, 0.182, 11.327], [2.062, 2.888, 16.537], [3.274, 3.241, 13.689], [10.153, 7.592, 16.51], [9.972, 1.328, 18.372], [1.171, -0.779, 22.1], [9.916, 7.326, 24.11], [3.026, 7.126, 16.669], [6.41, 6.863, 18.625], [2.919, 0.638, 22.584], [1.064, 5.685, 18.299], [9.854, 0.411, 20.326], [6.42, -0.732, 24.055], [1.369, 0.475, 18.685], [9.917, 5.886, 22.587], [8.391, 5.676, 18.466], [9.888, 4.511, 15.406], [8.346, 4.384, 20.033], [4.667, 7.001, 22.297], [4.734, 8.122, 18.371], [1.187, 9.503, 20.022], [4.896, 2.694, 19.052], [4.668, 8.474, 23.685], [8.179, 4.472, 22.101], [2.918, -0.731, 24.056], [8.165, 6.998, 22.299], [3.052, 1.62, 18.877], [3.009, 8.392, 20.196], [6.318, 2.897, 16.375], [6.414, 7.327, 24.113], [4.668, 1.752, 22.293], [6.419, 4.517, 24.056], [4.668, 3.224, 23.684], [1.081, 4.312, 19.813], [1.31, 2.877, 18.021], [9.921, 4.518, 24.06], [2.918, 4.519, 24.058], [2.919, 7.328, 24.111], [8.179, -0.779, 22.101], [1.17, 4.471, 22.101], [9.92, -0.734, 24.058], [9.914, 7.175, 18.605], [9.922, 3.129, 19.729], [8.168, 1.75, 22.298], [6.463, 8.264, 20.192], [9.818, 8.431, 20.134], [2.852, 5.653, 20.39], [1.167, 6.999, 22.3], [4.644, 5.587, 18.464], [2.923, 6.939, 18.705], [2.916, 5.889, 22.586], [6.416, 5.888, 22.587], [1.168, 8.474, 23.686], [6.432, 5.431, 20.353], [7.422, 3.266, 18.701], [2.504, 4.376, 16.242], [4.673, -0.775, 22.1], [9.92, 2.077, 24.108], [8.168, 8.473, 23.686], [6.416, 2.078, 24.109], [1.171, 1.749, 22.296], [1.17, 3.223, 23.685], [8.063, 9.639, 19.894], [2.92, 2.077, 24.11], [2.346, 6.158, 13.887], [4.516, 4.376, 20.018], [6.417, 0.64, 22.585], [9.995, 5.671, 20.434], [5.662, 9.438, 15.797], [8.172, 3.223, 23.685], [4.78, 9.5, 20.02], [6.377, 0.339, 20.482], [6.294, 1.752, 17.955], [9.92, 0.636, 22.584], [4.669, 4.474, 22.099], [3.069, 0.391, 20.504], [7.485, 8.4, 15.707], [5.196, 9.727, 12.457], [7.944, 0.637, 18.448], [0.522, 3.702, 12.158], [3.204, 1.757, 16.734], [4.641, 5.136, 15.179], [9.444, 9.431, 14.875], [1.274, 6.12, 15.789], [6.731, 6.378, 16.558], [7.9, 4.348, 16.727], [9.254, 2.418, 16.69], [8.016, 8.232, 18.216], [9.45, 2.307, 13.88], [3.8, 9.256, 16.67], [4.612, 0.237, 18.326], [9.081, 0.076, 12.654], [1.244, 8.164, 18.529], [2.546, 0.525, 13.974]]}, "notes_on_the_results": {"known_limit": "Where our DFT code holds a lanthanide's 4f shell in the core, it uses pslibrary's PAW files with an added f projector. That projector was set by agreement with VASP, so a repeat in VASP isn't wholly independent. "}, "run_times": ["melt and quench of 2 cells with the learned potential PET-MAD, 64 runs (162 atoms): 2,044 to 5,319 s each on 4 vCPUs (AMD EPYC, Intel Xeon).", "r²SCAN relaxation in our DFT code, 128 runs (162 atoms): 120 to 1,355 s each on 16 vCPUs (AMD EPYC, Intel Xeon).", "HSE06 single point in our DFT code, 4 runs (162 atoms): 487 to 841 s each on 16 vCPUs (AMD EPYC)."]}